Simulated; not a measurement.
{"formula": "Tl2AgNp2Se6", "space_group": "P-1", "property": "magnetic ground state among collinear orders", "method": {"name": "r²SCAN+rVV10", "program": "dft", "known_error": "On compounds of Ce, Yb and the actinides in our tests, it told rightly whether a magnet has a net moment or is an antiferromagnet in 29 of 41, and gave moments to 30 of 43 that have no magnetic order."}, "notes": ["The moments are spins alone, and a site's is that within a sphere whose radius is about 0.4 of its atom's shortest bond.", "The values with spin–orbit coupling rest on a further run, with no atom moved and the spins started along c. All the others leave it out. A small change in an actinide's spin doesn't show that the coupling matters little.", "A partly filled 5f shell has several states in r²SCAN, and a calculation can end in one that is up to 0.1 eV per atom above the lowest, with another gap and another ranking of the magnetic orders. An order of the 5f electrons can distort a crystal far more here than it really does: in our tests it strained a cubic one by 3.5%.", "The moments on neptunium are the spins alone, without the orbital moment, which opposes the spin and is usually as large or larger. The real moments on neptunium, and their order, may be quite different, or they may vanish.", "The fillings of the 5f orbitals in these states weren't compared, so some of the difference between them may not be a coupling of the spins.", "r²SCAN+rVV10 can give a metal moments that are too large, or that the real one lacks, and can choose the wrong order."], "caution": "Some of these results are doubtful; see the notes after them.", "structure": {"cell": {"a": 6.965, "b": 6.995, "c": 7.977, "alpha": 73.21, "beta": 80.91, "gamma": 62}, "sites": [["Tl", "2i", 0.3275, 0.8373, 0.4964], ["Ag", "1a", 0, 0, 0], ["Np", "2i", 0.3342, 0.332, 0.001], ["Se", "2i", 0.0105, 0.7348, 0.8048], ["Se", "2i", 0.3379, 0.0646, 0.7948], ["Se", "2i", 0.3568, 0.564, 0.2251]], "relaxed_in": "r²SCAN+rVV10", "starting_structure": "a calculated one from the Alexandria database"}, "values": {"magnetic_order": "antiferromagnetic", "kind_of_order_is_decided_in_this_method": true, "net_moment_μB_per_formula_unit": 0.0, "site_moments_μB": {"Np": [3.03, -3.03]}, "with_spin_orbit": {"sizes_of_spin_moments_μB": {"Np": 2.84}, "net_spin_moment_μB_per_formula_unit": 0.0}, "without_it_on_the_same_k_points": {"sizes_of_spin_moments_μB": {"Np": 3.03}, "net_spin_moment_μB_per_formula_unit": 0.29}, "list_of_orders": [{"order": "spins opposed in none of the Np–Np pairs at 4.01 Å, none at 4.05 Å and all at 8.07 Å", "energy_meV_per_magnetic_atom": -2.3}, {"order": "parallel spins", "energy_meV_per_magnetic_atom": 0}, {"order": "spins opposed in half of the Np–Np pairs at 4.01 Å, none at 4.05 Å and none at 8.07 Å", "energy_meV_per_magnetic_atom": 18.3}, {"order": "spins opposed in half of the Np–Np pairs at 4.01 Å, none at 4.05 Å and all at 8.07 Å", "energy_meV_per_magnetic_atom": 22}, {"order": "spins opposed in all of the Np–Np pairs at 4.01 Å, none at 4.05 Å and all at 8.07 Å", "energy_meV_per_magnetic_atom": 53}, {"order": "the ground state's order (spins opposed in all of the Np–Np pairs at 4.01 Å, all at 4.05 Å and none at 8.07 Å)", "energy_meV_per_magnetic_atom": 94}]}, "ground_state": {"method": "r²SCAN+rVV10", "program": "dft", "energy_above_hull_meV_per_atom": 94}, "notes_on_the_results": {"notes": ["By their coarse meshes of k-points, the list's energies can be several meV off.", "The crystal's relaxation began in space group C2/m with 11 atoms in the primitive cell, and didn't keep that symmetry.", "Spins are opposed in all of the Np–Np pairs at 3.99 Å and in all at 4.11 Å. The spins form alternating (100) layers, 2.0 to 4.1 Å apart.", "This is the lowest state found from 12 collinear starts. The list's distances and energies, per Np, are from rougher runs with fewer k-points, on the structure to which parallel spins first relaxed. With the two compared states relaxed and with the full k-points, this state lies 57 meV per Np below parallel spins. The order that is lowest in the list ends 68 meV per Np above this one. It seems to lack the change of structure that this one has. So that difference may be no coupling of the spins, and the pattern of the opposed spins is in doubt. The list leaves out further states, from +39 up.", "This order ends lower than in the list, after a relaxation that strains the crystal by up to 3.0% and shifts atoms by up to 0.15 Å.", "Parallel spins gain 13.3 meV per Np by a distortion that changes the crystal's symmetry, to which an opposed order led, and the comparison allows for that. Much of that gain may come from another filling of the f orbitals, and not from the atoms' moves.", "The ground state's Fermi level lies about 0.2 eV below a gap of about 0.8 eV, with 1 hole between them for every 11 atoms. r²SCAN puts the filled 5f levels of neptunium too high and the empty ones too low, which can close a gap."]}}